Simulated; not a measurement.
{"step": "Rh(acac)(cod)* → Rh(cod)* + acac*", "covered_by": "B*, 20 in the cell, or 11.2 a nm²", "abbreviations": {"acac": "acetylacetonate, C5H7O2", "cod": "1,5-cyclooctadiene, C8H12"}, "face": "Rh(211)", "about": "Part of a network of reactions for the thermal atomic layer deposition of Rh on itself. The slab was cut from the crystal at rev-vdW-DF2's lattice (a = 3.811 Å), and is 8.4 Å thick, with its lowest 50% of atoms held. It has (111) terraces three atoms wide, between (100) steps. In rev-vdW-DF2's tests of this slab with Cl, CO and an adatom, a finer k-mesh than the energies' moved an energy of adsorption by up to 0.02 eV (1.3%), a wider cell (where the site was the same) by 0.006 eV (0.4%), and more held layers by 0.03 eV (1.7%), where the percentages are of those energies' mean size. The clean slab has no moment in rev-vdW-DF2, but r²SCAN+rVV10 has a magnetic state that is 2 meV an atom lower, which isn't used.", "method": "Plane-wave PAW DFT in our DFT code. rev-vdW-DF2 made the structures and vibrations, from starts that learned potentials proposed, and r²SCAN+rVV10, optB88-vdW and RPBE are single points on those structures. optB88-vdW is close kin to rev-vdW-DF2, so their agreement shows little. RPBE has no dispersion, so it binds large fragments too weakly, to the slab and to each other. A star marks what is adsorbed. Energies are electronic, with no zero-point energy unless they say so. PET-MAD ran with D3 dispersion. The slab is Rh120, with its lowest 60 atoms held, in a cell of 1.78 nm² by 27.5 Å, with a dipole correction. Its k-mesh is 2×2 shifted for structures and 2×2 shifted for energies, which are extrapolated from a Gaussian smearing of 0.2 eV. Each energy had a search for lower electronic states. rev-vdW-DF2's also tested for a magnet, and the other methods have spin only where it found one. In a bond or a structure the slab's atoms are marked (s) and the layer's (l), and z is from the slab's highest atom under the layer alone. Atoms count as bonded within 1.22 times the sum of their covalent radii plus 0.1 Å, and hollows of different stacking aren't told apart. Wavenumbers are with the slab held still, so by the reduced mass the stretch of a bond to one of its atoms is too low, by up to about half where that atom is much the lighter. The layer is held still too, so the stretch of a heavy atom's bond to one of its light atoms can be several times too low. The layer serves as the surface. Its atoms stay near their places in the lowest arrangement found in which all touch the slab, and none of the slab's moves by over about 1.8 Å. Each energy is taken against that layer alone. Whatever the equation names is added to the whole layer. Whether such a layer would form, or last at a process's temperature, isn't tested here. Each reactant and product is at its lowest found, in a cell of its own with the whole layer.", "the_layer_alone_in_rev-vdW-DF2": {"copies_by_their_bonds": {"B to 5 Rh": 11, "B to 6 Rh": 6, "B to 7 Rh": 2, "B to 3 Rh": 1}, "contacts_of_bonding_length_between_copies": {"B–B": 2}, "copies_under_a_slab_atom": 9, "it_rebuilds_the_face": "It moves atoms of the slab by up to about 1.6 Å."}, "search": "The learned potential PET-MAD began 32 scans, and refined the lowest. DFT tried 2 of its lowest paths, and a lower one may exist. Moves between sites are taken to be faster than the step.", "known_errors": ["Against 15 barriers of small molecules on Ru, Rh, Ir and NiAl, derived from measurements (three are those of functionals that match molecular beams, one of them RPBE), the mean absolute error was 0.41 eV (46% of the mean size) in rev-vdW-DF2, 0.50 (55%) in r²SCAN+rVV10, 0.35 (39%) in optB88-vdW and 0.16 (18%) in RPBE. On average rev-vdW-DF2 put the 7 from the gas 0.56 eV (77%) too low, the 5 splittings on the surface 0.29 eV (31%) too low and the 3 recombinations 0.28 eV (22%) too high. In rev-vdW-DF2, 29 differences between them of over 0.2 eV (0.87 on average) were 58% off, and 86% had the right sign. So rev-vdW-DF2 missed our pass mark (0.2 eV and 25%, with differences under 50% off and 85% right in sign). RPBE met it. Trends between faces are barely tested. No measured case had a halogen, a precursor or a large ligand, or was on Mo or a silicide.", "In all 26 whole reactions that were checked against tabulated enthalpies (of metal halides, carbonyls and RuO₄), all four methods put the way from the gaseous precursor to the film too far uphill, by a mean 1.6 to 1.9 eV a molecule (47% to 57% of the mean size). Their spread doesn't show this error, and how it's shared among the steps is unknown.", "That check is of clean faces. Among spectators only two values were checked, water's binding among O on Ru and CO's barrier to burning among O on Rh (with 0.44 of a layer, against the measured 0.5), and the mean absolute error was 0.18 eV (20% of the mean size) in rev-vdW-DF2, 0.33 (37%) in r²SCAN+rVV10, 0.18 (21%) in optB88-vdW and 0.27 (30%) in RPBE. These are too few for a pass.", "A lower arrangement may exist. A fragment that is no step's reactant has seldom had such a start.", "Of 161 random states and tops on covered faces, a search twice as long from another seed found one lower by over 0.1 eV for 29 (18%), by 1.12 eV at most, and only a higher one for 25. It found one for 1 of the 2 that had none.", "In 14 random cases with no spin in the narrower cells, VASP's r²SCAN+rVV10 gave the saddles' heights over their two ends within 0.008 eV of this program's on average (1.0% of their mean size), and 0.04 eV at worst."], "outcome": "The top is a saddle that was converged on DFT's forces, with a negative curvature along its mode. DFT relaxations from its two sides gave the structures before and after it. Those could stop at 0.05 eV/Å, so either may be a shelf and no true minimum.", "top_above_the_reactants_eV": {"covered": {"rev-vdW-DF2": 0.35, "r²SCAN+rVV10": 0.49, "optB88-vdW": 0.46, "RPBE": 0.25, "range": "0.24 eV, 62% of their mean size (0.14 eV without RPBE)"}, "clean": {"rev-vdW-DF2": 0.23, "r²SCAN+rVV10": 0.29, "optB88-vdW": 0.22, "RPBE": 0.25}}, "top_above_the_free_molecule_eV": {"covered": {"rev-vdW-DF2": -2.65, "r²SCAN+rVV10": -3.07, "optB88-vdW": -2.65, "RPBE": 0.37, "range": "3.44 eV, 157% of their mean size (0.42 eV without RPBE)", "signs": "differ, but only by RPBE's"}, "clean": {"rev-vdW-DF2": -3.28, "r²SCAN+rVV10": -3.96, "optB88-vdW": -3.24, "RPBE": 0.09}}, "rise_of_the_top_from_the_clean_face_eV": {"rev-vdW-DF2": 0.63, "r²SCAN+rVV10": 0.89, "optB88-vdW": 0.59, "RPBE": 0.28, "range": "0.61 eV, 102% of their mean size (0.30 eV without RPBE)", "signs": "agree"}, "rates": {"about": "By transition-state theory, at kT/h over the highest in free energy of the top and the two sides, with no tunnelling, diffusion or count of equivalent paths. Where two fragments meet, a constant is per site, and is to be multiplied by both coverages. The adsorbate's atoms vibrate harmonically on a rigid slab, with imaginary modes and those under 50 cm⁻¹ raised to that, which understates the entropy of what is loosely bound. They leave out the layer's own vibrations and the entropy of its arrangements. The products apart have no energy here, so no rise to them is counted.", "°C": [200, 300, 400], "forward": {"rev-vdW-DF2_zero_point_change_to_the_top_eV": -0.03, "rev-vdW-DF2_prefactor_over_the_top_at_300_°C_per_s": "9.4e+12", "log10_rate_constant_per_s": {"rev-vdW-DF2": [9.6, 10.2, 10.7], "r²SCAN+rVV10": [8.1, 9.0, 9.6], "optB88-vdW": [8.4, 9.2, 9.8], "RPBE": [10.6, 11.1, 11.4], "range": [2.5, 2.1, 1.8], "range_without_RPBE": [1.5, 1.2, 1.1]}}, "from_the_gas": {"about": "Of an ideal gas that is trapped at every collision, and then either leaves or takes this step, on 15 sites a nm².", "collisions_per_site_and_s_at_10_Pa": [4600.0, 4200.0, 3800.0], "log10_chance_per_collision": {"rev-vdW-DF2": [0.0, 0.0, 0.0], "r²SCAN+rVV10": [0.0, 0.0, 0.0], "optB88-vdW": [0.0, 0.0, 0.0], "RPBE": [-11.0, -10.4, -9.8], "range": [11.0, 10.4, 9.8], "range_without_RPBE": [0.0, 0.0, 0.0]}}}, "in_rev-vdW-DF2": {"apart": {"Rh(acac)(cod)*": "Rh to 1 Rh; C to 1 Rh (×3); O to 1 B; O to 1 Rh"}, "along_the_path": {"before": {"eV_against_the_top_on_the_structures_mesh": -0.2, "parting_Rh1–O15_Å": 2.09, "bonded": "Rh to 1 B and 2 Rh; C to 1 Rh (×3); O to 1 B; O to 1 Rh"}, "top": {"eV_against_the_top_on_the_structures_mesh": 0.0, "parting_Rh1–O15_Å": 2.47, "bonded": "Rh to 1 B and 2 Rh; C to 1 Rh (×3); O to 1 B; O to 1 Rh"}, "after": {"eV_against_the_top_on_the_structures_mesh": -1.07, "parting_Rh1–O15_Å": 3.7, "bonded": "Rh to 2 B and 4 Rh; C to 1 Rh (×3); O to 1 B; O to 2 Rh"}}, "at_the_top": {"bonds_to_the_slab_Å": {"Rh1–B(l)": [2.51], "Rh1–Rh(s)": [2.71, 2.73], "C6–Rh(s)": [2.12], "O7–B(l)": [1.4], "C8–Rh(s)": [2.34], "C10–Rh(s)": [2.25], "O15–Rh(s)": [2.16]}, "own_bonds_Å": {"C2–C6": 1.51, "C6–O7": 1.46, "C6–C8": 1.46, "C8–C10": 1.44, "C10–C11": 1.51, "C10–O15": 1.34, "Rh1–C16": 2.1, "Rh1–C18": 2.11, "C16–C18": 1.43, "C18–C20": 1.52, "C20–C23": 1.54, "Rh1–C26": 2.12, "C23–C26": 1.51, "Rh1–C28": 2.11, "C26–C28": 1.42, "C28–C30": 1.52, "C16–C33": 1.51, "C30–C33": 1.54}, "bader_charge_e": -0.79, "bader_charges_e": {"Rh1": 0.47, "C2": 0.04, "C6": 0.33, "O7": -1.27, "C8": -0.09, "C10": 0.58, "C11": 0.02, "O15": -1.04, "C16": -0.08, "C18": -0.08, "C20": 0.05, "C23": 0.06, "C26": -0.07, "C28": -0.08, "C30": 0.04, "C33": 0.04}, "work_function_eV": {"the_layer_alone": 5.22, "with_it": 4.2}, "wavenumbers_cm-1": "25i 39 53 65 72 93 101 121 164 167 173 180 195 212 233 239 251 261 272 291 331 369 376 384 393 440 444 457 468 493 541 553 624 662 678 698 747 766 783 804 815 829 845 852 860 874 928 931 956 961 976 982 991 999 1010 1042 1050 1068 1136 1152 1160 1161 1189 1198 1212 1220 1259 1274 1281 1310 1314 1339 1340 1342 1344 1396 1399 1406 1410 1416 1416 1418 1425 1433 1441 1458 2815 2879 2893 2901 2903 2913 2920 2932 2953 2958 2959 2965 2974 2990 3013 3016 3017 3025 3047", "structure_Å": "Rh1 0.00 0.00 1.82; C2 -4.87 0.31 1.33; H3 -4.86 0.24 2.44; H4 -5.76 -0.22 0.95; H5 -4.94 1.37 1.05; C6 -3.60 -0.31 0.81; O7 -2.49 0.44 1.40; C8 -3.51 -1.76 0.82; H9 -4.47 -2.26 0.91; C10 -2.36 -2.58 1.11; C11 -2.59 -3.86 1.89; H12 -2.56 -3.63 2.97; H13 -3.57 -4.31 1.66; H14 -1.79 -4.59 1.67; O15 -1.11 -2.11 1.20; C16 0.44 1.75 2.90; H17 -0.13 2.61 2.50; C18 -0.28 0.85 3.74; H19 -1.36 1.02 3.82; C20 0.37 0.09 4.88; H21 1.26 0.63 5.24; H22 -0.32 0.04 5.74; C23 0.74 -1.33 4.44; H24 1.54 -1.76 5.07; H25 -0.13 -1.99 4.56; C26 1.13 -1.38 2.98; H27 1.00 -2.35 2.49; C28 2.00 -0.46 2.32; H29 2.50 -0.86 1.42; C30 2.74 0.68 3.00; H31 3.01 0.38 4.03; H32 3.70 0.84 2.47; C33 1.93 1.99 2.99; H34 2.17 2.62 3.87; H35 2.23 2.58 2.11; Rh(s) -0.46 -1.12 -0.60; Rh(s) -0.14 2.02 0.00; B(l) -1.79 0.76 0.24; Rh(s) -3.10 -0.07 -1.24; Rh(s) -2.72 -2.86 -1.09"}}, "notes": ["Rh(acac)(cod)* is bound differently on the clean face (Rh to 5 Rh; C to 1 Rh (×4); O to 1 Rh (×2); H to 1 Rh), so the two faces' values are of unlike states.", "Rh(acac)(cod)* is taken as it lands from the gas, with no full bond from its Rh to the slab. A form with one may be much lower, and may be the one in which it lands on another face.", "In RPBE the reactant lies above the free molecule at this structure, so barriers and rates from that state mean little there."], "doubts": ["Some of these results are doubtful; see the notes after them."], "notes_on_the_results": {"doubts": ["Rh(acac)(cod)* moves an atom of the slab or the layer by 0.93 Å, so it doesn't simply lie on the face as that was cut."]}, "run_times": ["a search for a fragment's layers with the learned potential PET-MAD (162 atoms): 10,032 s on 16 vCPUs (AMD EPYC).", "anneals by molecular dynamics, and relaxations with a learned potential, and not DFT (140 atoms): 76 s on one shared H100.", "relaxations with a learned potential, and not DFT (140 atoms): 1 s on one shared H100.", "rev-vdW-DF2 relaxation of a slab in our DFT code, 4 runs (140 atoms): 194 to 329 s each on 16 vCPUs (AMD EPYC).", "rev-vdW-DF2 single point on a slab in our DFT code, with a search for lower electronic states, 4 runs (140 to 175 atoms): 91 to 1,140 s each on 16 vCPUs (AMD EPYC, Intel Xeon).", "a search for a fragment's poses with the learned potential PET-MAD (175 atoms): 4,739 s on 16 vCPUs (Intel Xeon).", "a search for a step's saddles with the learned potential PET-MAD (175 atoms): 3,188 s on 16 vCPUs (Intel Xeon).", "rev-vdW-DF2 search for a saddle and its ends in our DFT code, with the learned potential PET-MAD choosing the steps (175 atoms): 12,452 s on 16 vCPUs (Intel Xeon).", "r²SCAN+rVV10 single point on a slab in our DFT code, with a search for lower electronic states, 2 runs (140 to 175 atoms): 340 to 618 s each on 16 vCPUs (AMD EPYC, Intel Xeon).", "optB88-vdW single point on a slab in our DFT code, with a search for lower electronic states, 2 runs (140 to 175 atoms): 176 to 731 s each on 16 vCPUs (Intel Xeon).", "RPBE single point on a slab in our DFT code, with a search for lower electronic states, 2 runs (140 to 175 atoms): 81 to 128 s each on 16 vCPUs (AMD EPYC).", "rev-vdW-DF2 force constants of an adsorbate by finite differences in our DFT code, 6 runs (175 atoms): 2,227 to 4,856 s each on 16 vCPUs (AMD EPYC, Intel Xeon)."]}